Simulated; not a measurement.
{"formula": "YBO3", "space_group": "R-3c", "property": "electric field gradients and quadrupole couplings", "method": {"name": "r²SCAN", "program": "dft", "known_error": "In our tests on 74 crystals, 83 quadrupole couplings of various elements lay typically 10% from the measured ones, and within 25% four times in five, though small ones can be far off."}, "notes": ["The gradients are for atoms at rest. Vzz is the tensor's principal value of largest size. A coupling is the size of eQVzz/h, for the isotope's tabulated quadrupole moment Q (Stone, IAEA, INDC(NDS)-0833, 2021).", "The remaining notes are on the crystal's structure and ground state.", "The gap in r²SCAN is typically 20 to 30% too narrow, by our tests."], "caution": "Some of these results are doubtful; see the notes after them.", "structure": {"cell": {"a": 4.975, "c": 16.631}, "sites": [["Y", "6b", 0, 0, 0], ["B", "6a", 0, 0, 0.25], ["O", "18e", 0.277, 0, 0.25]], "relaxed_in": "r²SCAN", "starting_structure": "a calculated one from the Alexandria database"}, "values": {"sites": {"Y": {"Vzz_1e21_V_per_m2": -5.07, "asymmetry": 0.0}, "B": {"Vzz_1e21_V_per_m2": 2.72, "asymmetry": 0.0, "Vzz_axis": "along c", "isotope": "11B", "quadrupole_coupling_size_MHz": 2.67, "highest_NQR_line_MHz": 1.34}, "O": {"Vzz_1e21_V_per_m2": -5.6, "asymmetry": 0.91, "isotope": "17O", "quadrupole_coupling_size_MHz": 3.47, "highest_NQR_line_MHz": 0.931}}}, "ground_state": {"method": "r²SCAN", "program": "dft", "energy_above_hull_meV_per_atom": 32, "magnetic_order": "none"}, "notes_on_the_results": {"notes": ["By Löwdin's projections, B's p orbital along the axis of Vzz holds 0.52 electrons, and the two across it 0.64 each on average. These counts move charge from anions to cations, so they compare only between sites with like neighbours, and to about 0.03 electron. In our tests an imbalance of under 0.2 electron followed the gradient poorly.", "Where the asymmetry is near 1, Vzz's sign and axis say little.", "The remaining notes are on the crystal's structure and ground state.", "The crystal lies 32 meV per atom above another structure of this formula, one from the Materials Project in space group Cmcm."]}, "run_times": {"this_property": ["r²SCAN single point with electric field gradients (10 atoms, 320 k-points): 6 s on 4 vCPUs (AMD EPYC).", "r²SCAN single point (10 atoms, 320 k-points): 6 s on 4 vCPUs (AMD EPYC).", "Together these used 48 vCPU-seconds."]}}